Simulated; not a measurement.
{"formula": "TlCrSn2Cl8", "space_group": "P-1", "property": "band gap", "method": {"name": "HSE06, without phonons or spin–orbit coupling, but for the values that name the coupling", "program": "dft", "known_error": "In our tests on 44 magnetic insulators of 3d metals, HSE06 missed the measured gap, mostly an edge of absorption, by 0.7 eV on average, and was usually too wide."}, "notes": ["The least direct gap is taken within one spin.", "Excitations within a partly filled d shell can absorb light far below this gap.", "That is with the moments along c, and is only an estimate, since a magnet's band edges may be other states in the two methods.", "Coordinates of k are in the reciprocal axes of the conventional cell.", "The remaining notes are on the crystal's structure and ground state.", "r²SCAN+U+rVV10 can choose the wrong magnetic order, or give one to a crystal that really has none."], "caution": "The crystal's structure or ground state is in some doubt; see the notes after the results.", "values": {"band_gap_eV": 2.85, "gap_type": "between opposite spins", "valence_top_at": "zone-boundary point k = (0, 0.5, −0.5)", "conduction_bottom_at": "zone-boundary point k = (0.5, 0, −0.5)", "least_direct_gap_eV": 2.95, "least_direct_gap_at": "zone-boundary point k = (0.5, 0, −0.5)", "band_gap_with_spin_orbit_eV": 2.84, "sizes_of_the_largest_moments_within_atomic_spheres_μB": {"Cr": 2.75}}, "structure": {"cell": {"a": 6.42, "b": 6.462, "c": 8.219, "alpha": 90.03, "beta": 109.39, "gamma": 98.81}, "sites": [["Tl", "1a", 0, 0, 0], ["Cr", "1b", 0, 0, 0.5], ["Sn", "2i", 0.3553, 0.4646, 0.7277], ["Cl", "2i", 0.1008, 0.7152, 0.3851], ["Cl", "2i", 0.2106, 0.2256, 0.3688], ["Cl", "2i", 0.2526, 0.5517, 0.9988], ["Cl", "2i", 0.3244, 0.0405, 0.7559]], "relaxed_in": "r²SCAN+U+rVV10 (U = 1 eV on Cr)", "starting_structure": "a calculated one from the Alexandria database"}, "ground_state": {"method": "r²SCAN+U+rVV10", "program": "dft", "energy_above_hull_meV_per_atom": 35, "band_gap_eV": 2.0, "band_gap_with_spin_orbit_eV": 1.99, "magnetic_order": "ferromagnetic", "kind_of_order_is_decided_in_this_method": false}, "notes_on_the_results": {"notes": ["The valence top is in the minority spin, and the conduction bottom in the other.", "The gap with spin–orbit coupling is HSE06's, less the 0.01 eV that the coupling takes from the gap in r²SCAN+U+rVV10 on this structure.", "The remaining notes are on the crystal's structure and ground state.", "The crystal's relaxation moved far from the starting structure.", "The magnetic order is undecided, since the lowest states are too close to rank with confidence.", "The gap depends on the order: in r²SCAN+U+rVV10 and on the same k-points, another state, with opposed spins and no net moment, has a gap that is 0.08 eV wider."]}, "run_times": {"this_property": ["HSE06 single point with band energies (12 atoms, 24 k-points, bands at 7 k-points, spin-polarised): 50 s on 16 vCPUs (Intel Xeon)."]}}